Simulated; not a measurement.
{"formula": "CsEr6CI12", "space_group": "R-3", "property": "magnetic ground state among collinear orders", "method": {"name": "r²SCAN+rVV10", "program": "our DFT code", "known_error": "On insulators without a U in our tests, it told rightly whether a magnet has a net moment or is an antiferromagnet in 124 of 135, missed measured ordered moments by 0.4 μB on average, and gave an order to 9 of 22 that really have none. Its competing phases and elements may have used one too. Put on one zero, their energies agreed within 0.13 meV per atom in nine of ten, but about one magnetic run in fifty ended in another state."}, "notes": ["The moments are spins alone, and a site's is that within a sphere whose radius is about 0.4 of its atom's shortest bond.", "The values with spin–orbit coupling rest on a further run, with no atom moved and the spins started along c. All the others leave it out. That run, and the one without it on the same k-points, are VASP's in r²SCAN, since our DFT code can't add it with our PAW files that hold 4f electrons in the core. VASP's hold them there too.", "Er is calculated as trivalent, with its 4f electrons held in the core, so their moment and levels are left out. Its PAW file is pslibrary's, regenerated with an added f projector that was set by agreement with VASP.", "The ground state's values with spin–orbit coupling are our DFT code's without it, plus the changes that VASP finds in r²SCAN, since our DFT code can't add it with our PAW files that hold 4f electrons in the core."], "caution": "Some of these results are doubtful; see the notes after them.", "values": {"magnetic_order_without_4f_moments": "antiferromagnetic", "kind_of_order_is_decided_in_this_method": true, "net_moment_without_4f_moments_μB_per_formula_unit": 0.0, "site_moments_without_4f_moments_μB": {"Er": [0.15, -0.15], "C": [0.19, -0.19]}, "with_spin_orbit": {"sizes_of_spin_moments_without_4f_moments_μB": {"C": 0.18}}, "without_it_on_the_same_k_points": {"sizes_of_spin_moments_without_4f_moments_μB": {"C": 0.19}}, "list_of_orders": [{"order": "the ground state's order (spins opposed in all of the C–Er pairs at 2.47 Å, all of the Er–Er pairs at 4.87 Å and all at 6.38 Å)", "energy_meV_per_magnetic_atom": -8.6}, {"order": "parallel spins", "energy_meV_per_magnetic_atom": 0}, {"order": "parallel spins (0.1 μB on C)", "energy_meV_per_magnetic_atom": 25}]}, "structure": {"cell": {"a": 10.992, "c": 20.319}, "sites": [["Cs", "3a", 0, 0, 0], ["Er", "18f", 0.041, 0.2014, 0.43], ["C", "3b", 0, 0, 0.5], ["I", "18f", 0.0471, 0.241, 0.6707], ["I", "18f", 0.049, 0.2362, 0.1647]], "relaxed_in": "r²SCAN+rVV10", "starting_structure": "a measured one from the Crystallography Open Database"}, "ground_state": {"method": "r²SCAN+rVV10", "program": "our DFT code", "energy_above_hull_meV_per_atom": 3}, "notes_on_the_results": {"notes": ["By their coarse meshes of k-points, the list's energies can be several meV off.", "Spins are parallel out to 3.51 Å, and opposed in all of the Er–Er pairs at 4.84 Å and in none at 4.95 Å. The spins form (001) layers 2.8 to 3.9 Å apart, two up and two down. The pairs that I bridges at over 140° are Er–I–Er at 6.36 Å (169°), all opposed.", "This is the lowest state found from 13 collinear starts. The list's distances and energies, per Er, are from rougher runs with fewer k-points, on the structure relaxed from parallel spins. With the two compared states relaxed and with the full k-points, this state lies 8.9 meV per Er below parallel spins. The list leaves out the state without moments, which lies at +51.", "Where a spin is spread over several atoms, as here, the gap in r²SCAN+rVV10 was typically about half of HSE06's in our tests."]}}